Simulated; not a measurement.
{"formula": "BiSbTe3", "space_group": "P2_1/m", "property": "phonon spectrum", "method": {"name": "harmonic phonons by finite displacements in r²SCAN+rVV10", "program": "The DFT code for the forces and phonopy 4.13 for the interpolation, with our own scripts for the force constants and sums", "known_error": "In our tests of r²SCAN on insulators without moments, the highest optical frequency at Γ, without any longitudinal shift, was typically 1.3% from the measured one (91 crystals) and the entropy at 298 K 1.2% (62), with nine in ten within about 6 and 4%, but one soft polar mode was 30% too low."}, "notes": ["The force constants are from frozen waves at 12 distinct wavevectors, on a superlattice that is at least 14 Å across.", "The LO–TO splitting is from Born charges and ε∞ found by perturbation theory with r²SCAN.", "The optical frequencies at Γ are without the shift of the longitudinal modes.", "The sums over the modes are given whether or not the crystal survives to each temperature, and leave out anharmonicity and thermal expansion.", "An instability between the calculated wavevectors could be missed, as could a weak one to a uniform strain.", "The Debye temperature is that of a Debye spectrum with the same mean frequency, and can lie far from the usual one, which rests on the sound waves.", "Wavevectors q are in the reciprocal axes of the conventional cell.", "The vibrations are calculated without spin–orbit coupling, which can shift them with such heavy atoms.", "The remaining notes are on the crystal's structure and ground state.", "The ground state's two gaps alone don't show whether spin–orbit coupling has inverted the bands.", "Without spin–orbit coupling, the gap in r²SCAN+rVV10 of a compound of Pb, Bi or Po can be far wider than the real one, as it is in PbTe and Bi₂Te₃.", "With spin–orbit coupling a gap in r²SCAN+rVV10 is usually too narrow, unless the bands are inverted, so it needn't be nearer the real one than the gap without."], "caution": "Some of these results are doubtful; see the notes after them.", "values": {"has_imaginary_modes": false, "highest_frequency_cm-1": 172, "optical_frequencies_at_gamma_cm-1": [29, 32, 37, 39, 50, 56, 58, 63, 68, 69, 74, 86, 87, 93, 94, 95, 97, 103, 103, 107, 109, 110, 118, 137, 139, 150, 166], "highest_longitudinal_frequency_at_gamma_cm-1": 171, "frequencies_at_zone_boundary_cm-1": {"q = (0, 0, 1/2)": [15, 19, 22, 23, 34, 40, 44, 45, 56, 57, 60, 71, 75, 75, 86, 90, 93, 98, 102, 102, 103, 104, 110, 112, 117, 124, 133, 137, 151, 172], "q = (1/2, 0, 1/2)": [16, 19, 25, 30, 34, 37, 45, 55, 56, 56, 57, 59, 74, 75, 77, 87, 94, 94, 98, 101, 103, 105, 110, 113, 121, 124, 136, 143, 148, 150], "q = (1/2, 0, 0)": [23, 24, 25, 32, 35, 40, 42, 52, 52, 58, 65, 66, 67, 71, 89, 92, 94, 95, 100, 102, 103, 105, 109, 114, 123, 131, 136, 136, 150, 151], "q = (1/2, 1/2, 1/2)": [30, 30, 40, 40, 51, 51, 54, 54, 63, 63, 67, 67, 73, 73, 85, 85, 87, 87, 100, 100, 102, 102, 106, 106, 111, 111, 129, 129, 150, 150], "q = (0, 1/2, 0)": [30, 30, 43, 43, 48, 48, 59, 59, 61, 61, 66, 66, 75, 75, 79, 79, 97, 97, 99, 99, 104, 104, 106, 106, 118, 118, 129, 129, 136, 136], "q = (1/2, 1/2, 0)": [31, 31, 45, 45, 47, 47, 56, 56, 63, 63, 69, 69, 75, 75, 85, 85, 94, 94, 98, 98, 101, 101, 109, 109, 111, 111, 122, 122, 150, 150], "q = (0, 1/2, 1/2)": [33, 33, 41, 41, 52, 52, 54, 54, 61, 61, 71, 71, 76, 76, 84, 84, 93, 93, 97, 97, 106, 106, 108, 108, 114, 114, 127, 127, 136, 136]}, "dispersion_cm-1": {"(ζ, 0, 0)": {"ζ = 0": [0, 0, 0, 29, 32, 37, 39, 56, 58, 58, 63, 68, 69, 74, 87, 93, 94, 95, 97, 99, 103, 103, 107, 109, 118, 129, 137, 144, 150, 167], "ζ = 1/4*": [14, 16, 26, 30, 33, 38, 40, 47, 55, 64, 64, 67, 70, 73, 87, 89, 95, 96, 98, 102, 102, 105, 109, 111, 116, 131, 135, 142, 151, 160], "ζ = 1/2": [23, 24, 25, 32, 35, 40, 42, 52, 52, 58, 65, 66, 67, 71, 89, 92, 94, 95, 100, 102, 103, 105, 109, 114, 123, 131, 136, 136, 150, 151]}, "(0, ζ, 0)": {"ζ = 0": [0, 0, 0, 29, 32, 37, 39, 50, 56, 58, 63, 69, 74, 86, 87, 93, 94, 95, 97, 100, 103, 107, 109, 111, 118, 133, 137, 139, 150, 166], "ζ = 1/4": [23, 29, 31, 39, 41, 45, 46, 57, 61, 61, 66, 67, 72, 80, 87, 87, 88, 92, 94, 97, 107, 108, 111, 112, 112, 128, 132, 133, 140, 148], "ζ = 1/2": [30, 30, 43, 43, 48, 48, 59, 59, 61, 61, 66, 66, 75, 75, 79, 79, 97, 97, 99, 99, 104, 104, 106, 106, 118, 118, 129, 129, 136, 136]}, "(0, 0, ζ)": {"ζ = 0": [0, 0, 0, 29, 32, 39, 40, 56, 58, 63, 64, 68, 69, 74, 87, 87, 93, 95, 97, 103, 103, 107, 107, 110, 118, 125, 137, 140, 150, 171], "ζ = 1/4*": [9, 11, 17, 27, 28, 41, 41, 54, 57, 57, 63, 69, 74, 74, 86, 91, 93, 94, 98, 103, 104, 105, 109, 111, 118, 124, 136, 138, 151, 171], "ζ = 1/2": [15, 19, 22, 23, 34, 40, 44, 45, 56, 57, 60, 71, 75, 75, 86, 90, 93, 98, 102, 102, 103, 104, 110, 112, 117, 124, 133, 137, 151, 172]}}, "density_of_states": {"bin_width_cm-1": 10, "percent_of_modes": [0, 1, 5, 7, 8, 8, 11, 7, 8, 11, 12, 7, 5, 5, 4, 1, 0, 0]}, "mean_frequency_cm-1": 83, "mean_frequency_by_element_cm-1": {"Bi": 67, "Sb": 89, "Te": 86}, "debye_temperature_of_the_mean_frequency_K": 159, "widest_gap_cm-1": 0, "zero_point_energy_meV_per_atom": 15.4, "vibrational_free_energy_meV_per_atom": {"50 K": 13, "100 K": 3, "200 K": -32, "298 K": -79, "600 K": -268, "1000 K": -579}, "vibrational_entropy_J_per_K_mol_atoms": {"50 K": 11.7, "100 K": 25.0, "200 K": 41.1, "298 K": 50.8, "600 K": 68.1, "1000 K": 80.9}, "isochoric_heat_capacity_J_per_K_mol_atoms": {"50 K": 15.8, "100 K": 21.9, "200 K": 24.1, "298 K": 24.6, "600 K": 24.8, "1000 K": 24.9}, "isochoric_specific_heat_at_298_K_J_per_g_K": 0.172, "mean_on_site_force_constant_N_per_m": {"Bi": 72, "Sb": 68, "Te": 63}, "rms_displacement_along_one_axis_at_298_K_Å": null, "rms_displacement_along_one_axis_at_0_K_Å": null, "rms_displacement_by_axis_at_298_K_Å": null}, "measured": ["Measured on BiSbTe3 (alloy, R-3m): highest zone-centre phonon 155.5 cm⁻¹ (Raman)."], "structure": {"cell": {"a": 7.435, "b": 4.305, "c": 11.295, "beta": 100.95}, "sites": [["Bi", "2e", 0.1388, 0.25, 0.1425], ["Sb", "2e", 0.2649, 0.25, 0.5002], ["Te", "2e", 0.5365, 0.25, 0.3373], ["Te", "2e", 0.7418, 0.25, 0.0193], ["Te", "2e", 0.9635, 0.25, 0.6655]], "relaxed_in": "r²SCAN+rVV10", "starting_structure": "a calculated one from the Alexandria database"}, "ground_state": {"method": "r²SCAN+rVV10", "program": "dft", "energy_above_hull_meV_per_atom": 40, "magnetic_order": "none"}, "notes_on_the_results": {"notes": ["No mode is imaginary at the wavevectors that were calculated. Between them the interpolation dips to 4i cm⁻¹ in a few modes, which is probably its own error.", "The zone's boundary is listed only where a wave doubles the cell. The softest mode there has 58% of its kinetic energy on Te, 25% on Sb and 17% on Bi, and moves the atoms mostly along a.", "The spectrum has no gap wider than 6 cm⁻¹.", "The displacements are unsettled and may be far off, and the sums at 50 to 200 K are less sure than the rest, since they rest on the longest waves, which the interpolation makes too soft.", "The dispersion's lines are in the reciprocal axes of the conventional cell, and run from Γ up to the wave that doubles the primitive cell. A point with * is interpolated, which is least sure for the lowest branches, and can make a real mode imaginary. At ζ = 0 the longitudinal modes have their shift for that direction. Here the interpolation may well make the lowest modes too soft.", "The remaining notes are on the crystal's structure and ground state.", "Another structure of this formula, one from the Materials Project in space group R3m, lies 34 meV per atom below the crystal."]}, "run_times": {"this_property": ["r²SCAN+rVV10 single point, 83 runs: from 16 s (10 atoms, 192 k-points) to 1.8 min (20 atoms, 96 k-points) on 16 vCPUs (AMD EPYC), summing to 83 min.", "r²SCAN+rVV10 single point, 32 runs (40 atoms, 48 k-points): 2.2 to 13 min each on 16 vCPUs, summing to 3.4 h.", "r²SCAN DFPT permittivity and Born charges with their ground state (10 atoms, 120 k-points, further k-points of its own for the field's response): 2.1 min on 16 vCPUs (AMD EPYC).", "phonopy, phonon spectrum and thermal properties from given force constants (10 atoms): 2 s on 4 vCPUs (AMD EPYC).", "phonopy, phonon density of states from given force constants (10 atoms): 2 s on 4 vCPUs (AMD EPYC).", "phonopy, phonon dispersion from given force constants (10 atoms): 1 s on 4 vCPUs (AMD EPYC).", "Together these used 78 vCPU-hours."]}}